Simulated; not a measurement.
{"formula": "NaAuSnTe2", "space_group": "P2/c", "property": "optical response and colour of a metal", "method": {"name": "r²SCAN+rVV10", "program": "dft", "known_error": "In our tests on 21 metals, its reflectance near 633 nm missed the measured one by 4 percentage points in the median, but by 19 to 28 in copper, TiN and AuAl₂, and in an earlier test by 38 in VN."}, "notes": ["The spectrum is that of independent particles, without local fields or spin–orbit coupling. The free electrons' damping isn't calculated, but taken as 0.1 eV. The transitions between bands are smeared by 0.1 eV, and their lifetimes, which would smooth peaks and dips, are left out.", "A reflectance is a flat surface's at normal incidence, and the colour is that of its mirror reflection in daylight. They and ε are means over polarisations. The film is free-standing and has that mean ε, and the sunlight is AM1.5G. The sphere is far smaller than the wavelength, and a value for a range is a mean over photon energy.", "r²SCAN+rVV10 puts the filled d bands of Au too high, so any transitions from them begin too low, in a true metal by some tenths of an eV."], "values": {"unscreened_plasma_energy_of_free_electrons_eV": null, "polarisation_of_plasmon_and_onset": "none, as they are those of the mean ε", "lowest_plasmon_eV": null, "interband_onset_eV": null, "reflectance_percent": {"450 nm": 44, "550 nm": 40, "633 nm": 39, "650 nm": 38}, "permittivity_at_633_nm": {"ε1": 14, "ε2": 9.8}, "interband_ε2": {"0.5 eV": 12, "0.75 eV": 5.7, "1 eV": 4.1, "1.25 eV": 4.3, "1.5 eV": 6.2, "2 eV": 10, "3 eV": 16, "5 eV": 6.6}, "colour_CIELAB": {"L*": 70, "a*": 0, "b*": -4, "C*": 5}, "sunlight_absorbed_by_an_opaque_piece_percent": 60, "daylight_through_a_10_nm_film_percent": 32, "width_of_hyperbolic_range_eV": 0.0, "absorption_of_a_small_sphere_in_water_um2_per_um3": {"400 to 700 nm": 9.7, "700 to 1350 nm": 3.8}, "mean_interband_ε2_from_800_to_2500_nm": 5.7}, "structure": {"cell": {"a": 7.726, "b": 4.909, "c": 8.781, "beta": 115.02}, "sites": [["Na", "2e", 0, 0.2891, 0.25], ["Au", "2b", 0.5, 0.5, 0], ["Sn", "2f", 0.5, 0.8395, 0.25], ["Te", "4g", 0.2174, 0.2053, 1.0084]], "relaxed_in": "r²SCAN+rVV10", "starting_structure": "a calculated one from the Alexandria database"}, "ground_state": {"method": "r²SCAN+rVV10", "program": "dft", "energy_above_hull_meV_per_atom": 49, "magnetic_order": "none"}, "notes_on_the_results": {"notes": ["In this method it is a semimetal, whose few free carriers depend on how the Fermi level is smeared. Their plasma energy comes out about 1.3 eV (2.1 at 7° from c, 0.7 nearly perpendicular to the bc plane and 0.6 along b), which is too rough to count as a value, and the plasmon gets none either.", "Up to 8 eV, the mean ε₂ of the transitions between bands has a local peak of 16 at 3.0 eV. It is already over 1 at 0.3 eV, the lowest energy that is looked at, so no onset is given.", "At 633 nm, by axis, ε is 6.4 + 8.1i along c, 15 + 5.7i perpendicular to the bc plane and 20 + 16i along b. Depending on the polarisation, the reflectance runs from 33 to 47%, a contrast of 15 points by the unrounded values.", "The absorption of a small sphere of it in water has no strong, clear peak between 0.5 and 5 eV, but rises to 75 μm² per μm³ by 5 eV. The sphere's plasmon needs ε₁ near −3.5 and a small ε₂.", "From 3.25 eV to 4.71 eV, ε₁ is negative for one polarisation and positive for another, and that is the widest of several such stretches. But to count as hyperbolic it has to be larger in size than ε₂ in both, and no such range is 0.05 eV wide. Within that stretch it comes nearest at 3.96 eV, where ε is −2.4 + 9.9i at 11° from a and 2.4 + 9.9i at 36° from c."]}, "run_times": {"this_property": ["r²SCAN+rVV10 single point with independent-particle optics (10 atoms, 200 k-points, 100-point k-mesh for the optics, 157 bands, k·p interpolation between the k-points): 19 s on 16 vCPUs (AMD EPYC)."]}}